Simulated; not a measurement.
{"material": "GaN with In on 8.33% of the cation sites, as a (0001) film at -3% biaxial strain", "series": ["GaN with 4 X on cation sites, in a cell of 48 formula units, as a film at -3% strain: the element X changes", "GaN with 4 In on cation sites, in a cell of 48 formula units, as a film: the strain changes", "GaN with n In on cation sites, in a cell of 48 formula units, as a film at -3% strain: the number n changes"], "method": "Plane-wave PAW DFT in our DFT code, with static nuclei, in a neutral periodic cell of 48 formula units, Ga44In4N48. Structures were searched with the learned potential PET-MAD, which also proposed the steps, and relaxed on r²SCAN+rVV10's forces at the k-point (¼, ¼, ¼). Values in r²SCAN, PBEsol and LDA are each relaxed again in that functional, on its own lattice, and HSE06's are single points on the r²SCAN+rVV10 structures. Energies, gaps and charges are taken on four k-points that include Γ, after a search for lower electronic states, which also tries spin in the main method, and in the others if the gap is narrow. A gap is between the last filled and the first empty level there, a defect's included. The smooth cutoff is centred at 570 eV, or 510 eV in HSE06. The film is a bulk cell with no surfaces, whose plane is held at this strain from the same composition's stress-free wurtzite phase (positive is tensile). Its height is free. The cations are in one fixed quasi-random arrangement. Coordinations are Hoppe's effective ones, with their weighted bond lengths. The dopants' and vacancies' sites aren't searched again in the reversed state, so it can differ in energy. Uniform reversal is a climbing elastic band on which the columns of atoms along c are held in step. The atoms are otherwise free. A barrier is its top over the starting state. That top wasn't tested for a second unstable direction, so a lower way may lie beside it. The polarisation is half the charge that a reversal moves along c, by Berry phases. Those phases, and the images' and the reversed state's energies, are at (¼, ¼, ¼). The steepest slope is the field along c at which the band's own path would run downhill throughout. Nothing is relaxed in a field, so it only estimates the intrinsic coercive field. Real films switch by nuclei and moving walls, at lower fields. The free path holds no atoms, and its barrier depends on the cell's size. It was searched with PET-MAD, on which its way between the saddles rests. The other methods have only the saddle that is highest in the main one.", "known_errors": ["The checks against measurements give mean differences, for r²SCAN+rVV10 unless another method is named. Our marks were set beforehand. A value's is in brackets, and changes between compositions or stresses have to be within 50% of their size, with 80% going the right way.", "The polarisation, against the remanent one of AlScN, AlBN, AlYN, AlGdN, GaScN and ZnMgO films: 7% off on 15 values (mark 10%); the changes are 37% off; 6 of 6 go the right way. This met our marks.", "The steepest slope of a uniform reversal's energy against its polarisation, in stress-free cells, against alloy films' coercive fields: 4.0 times as large on 9 values (mark 50%). This missed our marks. In clamped AlScN it's 6 times. Films switch by nuclei and moving walls.", "That slope's relative changes, against those of coercive fields: the changes are 39% off; 12 of 14 go the right way. This met our marks.", "Barriers have no measured values. Other dopants weren't checked, nor the effects of vacancies.", "VASP's r²SCAN+rVV10 differs by 1% on 6 barriers (of 228 meV per formula unit on average).", "In undoped crystals, on 24 barriers (of 409 meV per formula unit on average), the differences from the RPA are 3% for r²SCAN+rVV10, 4% for r²SCAN, 8% for PBEsol, 4% for LDA and 2% for HSE06.", "The free path is searched twice, the second time harder, and the lower sound one is kept. ", "Our DFT code warns that the Berry phases' mesh is coarse, but 2×2×4 k-points changed 7 polarisations by 0.2% at most.", "Another quasi-random arrangement of the dopants changed 12 uniform barriers by 4% on average, and 19 meV per formula unit at most."], "doubts": ["Some of these results are doubtful; see the notes after them."], "starting_state": {"r²SCAN+rVV10": {"a_A": 3.111, "c_A": 5.3, "c_over_a": 1.704, "mean_u": 0.3686, "least_and_most_buckling_of_a_column_A": [0.62, 0.74], "volume_per_cation_site_A3": 22.2, "by_element": {"Ga": {"coordination": 4.0, "bond_A": 1.92, "bader_charge_e": 1.67}, "In": {"coordination": 4.0, "bond_A": 2.085, "bader_charge_e": 1.58}, "N": {"coordination": 3.9, "bond_A": 1.928, "bader_charge_e": -1.67}}, "mean_stress_in_the_plane_GPa": -14.4}, "gap_eV": {"r²SCAN+rVV10": 2.1, "HSE06": 3.0}}, "uniform_reversal": {"by the layered hexagonal structure": {"motion": "Each buckled layer flattens, and buckles the other way.", "barrier_meV_per_formula_unit": {"r²SCAN+rVV10": 687.8, "r²SCAN": 660.5, "PBEsol": 647.3, "LDA": 686.9, "HSE06": 665.6}, "polarisation_uC_per_cm2": {"r²SCAN+rVV10": 144.6, "r²SCAN": 143.5, "PBEsol": 144.1, "LDA": 147.3}, "reversed_state's_energy_meV_per_formula_unit": {"r²SCAN+rVV10": 0.0, "r²SCAN": 0.0, "PBEsol": 0.0, "LDA": 0.0}, "no_field": "In r²SCAN+rVV10, r²SCAN, PBEsol and LDA the band takes another way, or is too irregular for one.", "r²SCAN+rVV10": {"anions'_mean_travel_against_the_cations_A": 1.393, "effective_charge_of_an_anion_over_that_travel_e": -2.88, "images": {"charge_switched_uC_per_cm2": [0.0, -0.2, 1.6, 10.1, 23.9, 41.1, 59.6, 77.9, 97.3, 119.6, 147.6, 157.3, 172.4, 190.0, 207.8, 227.0, 245.7, 263.3, 278.0, 286.9, 289.2, 289.2], "energy_meV_per_formula_unit": [0.0, 9.5, 45.8, 126.8, 244.2, 375.1, 493.8, 584.3, 647.3, 680.1, 688.9, 687.9, 679.9, 652.9, 597.4, 504.7, 384.6, 250.7, 127.9, 46.5, 9.6, 0.0], "largest_force_left_eV_per_A": 0.06}}, "top": {"r²SCAN+rVV10": {"a_A": 3.111, "c_A": 5.874, "c_over_a": 1.888, "mean_u": 0.504, "least_and_most_buckling_of_a_column_A": [-0.03, -0.02], "volume_per_cation_site_A3": 24.61, "by_element": {"Ga": {"coordination": 3.2, "bond_A": 1.848, "bader_charge_e": 1.64}, "In": {"coordination": 3.3, "bond_A": 2.066, "bader_charge_e": 1.62}, "N": {"coordination": 3.1, "bond_A": 1.854, "bader_charge_e": -1.64}}, "mean_stress_in_the_plane_GPa": -16.3}, "gap_eV": {"r²SCAN+rVV10": 1.72, "HSE06": 2.55}}}}, "lowest_free_path_found": {"search": "PET-MAD relaxed 10 paths, towards 1 reversed state. The one that was kept, by its r²SCAN+rVV10 top, began as the route by the layered hexagonal structure, taken by single columns. It has 22 high summits in PET-MAD, of which r²SCAN+rVV10 refined 1.", "barrier_meV_per_formula_unit": {"r²SCAN+rVV10": 134.5, "r²SCAN": 126.3, "PBEsol": 126.0, "LDA": 135.5, "HSE06": 123.2}, "r²SCAN+rVV10": {"barrier_eV_per_cell": 6.46, "barrier_over_the_lowest_uniform_one": 0.2, "columns_at_the_top": {"under a fifth of the way": 10, "on their way": 1, "over four fifths of the way": 13}}, "top": {"r²SCAN+rVV10": {"a_A": 3.111, "c_A": 5.442, "c_over_a": 1.75, "mean_u": 0.5187, "least_and_most_buckling_of_a_column_A": [-0.78, 0.82], "volume_per_cation_site_A3": 22.8, "by_element": {"Ga": {"coordination": 3.9, "bond_A": 1.911, "bader_charge_e": 1.68}, "In": {"coordination": 4.0, "bond_A": 2.082, "bader_charge_e": 1.59}, "N": {"coordination": 3.9, "bond_A": 1.92, "bader_charge_e": -1.67}}, "mean_stress_in_the_plane_GPa": -15.4}, "gap_eV": {"r²SCAN+rVV10": 2.12, "HSE06": 3.03}}}, "changes": {"from": "GaN with In on 8.33% of the cation sites, as a (0001) film at 0% biaxial strain", "the barrier to uniform reversal by the layered hexagonal structure, in meV per formula unit": {"r²SCAN+rVV10": 119.5, "r²SCAN": 102.4, "PBEsol": 105.2, "LDA": 116.9, "HSE06": 99.1, "methods_agree_on_the_sign": "yes"}, "the barrier on the lowest free path found, in meV per formula unit": {"r²SCAN+rVV10": 14.8, "r²SCAN": 13.4, "PBEsol": 13.9, "LDA": 15.4, "HSE06": 12.7, "methods_agree_on_the_sign": "yes"}, "the polarisation that reverses by the layered hexagonal structure, in μC/cm²": {"r²SCAN+rVV10": 13.2, "r²SCAN": 12.8, "PBEsol": 13.0, "LDA": 13.5, "methods_agree_on_the_sign": "yes"}}, "r²SCAN+rVV10_structure_at_the_top_by_the_layered_hexagonal_structure": {"cell_A": [[9.332, 0.0, 0.0], [0.0, 10.775, 0.0], [0.0, 0.0, 11.748]], "fractional_positions": {"Ga": "0.0033 0.0191 0.9220; 0.1641 0.2647 0.9741; 0.0034 0.1584 0.2114; 0.1652 0.4248 0.2425; 0.9973 0.9817 0.4607; 0.1641 0.2379 0.4194; 0.9920 0.1700 0.6617; 0.1578 0.4099 0.7053; 0.0039 0.5134 0.0143; 0.1688 0.7570 0.9303; 0.0074 0.6829 0.2171; 0.1672 0.9142 0.1490; 0.9896 0.4952 0.4546; 0.1535 0.7403 0.4817; 0.9945 0.6537 0.7552; 0.1617 0.9209 0.7203; 0.3371 0.0121 0.9635; 0.4992 0.2576 0.0029; 0.3339 0.1674 0.2103; 0.4965 0.4216 0.2147; 0.5096 0.2335 0.4440; 0.3286 0.1646 0.6942; 0.3292 0.5125 0.9773; 0.5038 0.7592 0.9531; 0.3301 0.6745 0.2374; 0.5039 0.9118 0.1999; 0.5058 0.7482 0.5250; 0.3221 0.6695 0.7072; 0.4961 0.9214 0.7217; 0.6680 0.0144 0.9201; 0.8382 0.2606 0.9774; 0.6713 0.1578 0.1834; 0.8321 0.4171 0.2014; 0.6774 0.9942 0.4824; 0.8336 0.2396 0.4094; 0.6605 0.1751 0.7111; 0.8344 0.4101 0.7345; 0.6673 0.5177 0.0040; 0.8306 0.7629 0.9595; 0.8403 0.9171 0.2086; 0.6703 0.4786 0.4803; 0.8372 0.7386 0.5304; 0.6663 0.6566 0.7218; 0.8356 0.9171 0.7258", "In": "0.3402 0.9707 0.4143; 0.4936 0.4138 0.7708; 0.3370 0.4880 0.4872; 0.6729 0.6730 0.2819", "N": "0.9969 0.0018 0.1578; 0.1623 0.2507 0.2366; 0.9970 0.1516 0.4567; 0.1518 0.4089 0.4290; 0.0006 0.0139 0.7290; 0.1668 0.2500 0.6609; 0.0014 0.1917 0.9204; 0.1739 0.4257 0.0232; 0.9993 0.5138 0.2060; 0.1770 0.7424 0.1631; 0.0028 0.6444 0.5266; 0.1432 0.8877 0.4072; 0.0032 0.4836 0.7669; 0.1580 0.7551 0.7530; 0.9948 0.6710 0.9499; 0.1662 0.9267 0.9662; 0.3339 0.9958 0.1962; 0.5036 0.2545 0.1847; 0.3406 0.1627 0.4078; 0.5174 0.3837 0.5162; 0.3258 0.9967 0.6852; 0.4874 0.2253 0.7662; 0.3254 0.1749 0.0009; 0.4992 0.4275 0.9726; 0.3403 0.5066 0.2674; 0.4827 0.7679 0.2779; 0.3264 0.6763 0.5190; 0.5119 0.9161 0.5086; 0.3208 0.4995 0.7013; 0.5026 0.7474 0.7043; 0.3409 0.6710 0.9300; 0.4952 0.9255 0.9170; 0.6708 0.9874 0.1710; 0.8358 0.2446 0.2266; 0.6698 0.1441 0.4113; 0.8285 0.4116 0.4180; 0.6674 0.0083 0.7356; 0.8197 0.2592 0.6642; 0.6724 0.1715 0.9873; 0.8337 0.4227 0.0219; 0.6622 0.5057 0.2010; 0.8624 0.7701 0.2836; 0.6680 0.6496 0.4937; 0.8393 0.9114 0.5247; 0.6852 0.5047 0.7873; 0.8336 0.7438 0.7104; 0.6663 0.6910 0.0133; 0.8376 0.9235 0.9137"}}, "notes_on_the_results": {"doubts": ["The single point of the wurtzite phase gave no value in VASP.", "The single point of the top of the route by the layered hexagonal structure gave no value in VASP.", "The single point of the free path's top gave no value in VASP."]}, "run_times": ["one route's r²SCAN+rVV10 relaxations and elastic bands in our DFT code, with starts and steps from PET-MAD (96 atoms): 2,941 s on 8 vCPUs (AMD EPYC 9755).", "a search for paths with PET-MAD, and its r²SCAN+rVV10 saddles in our DFT code, 2 runs (96 atoms): 2,992 to 6,361 s each on 16 vCPUs (Intel Xeon Platinum 8488C).", "r²SCAN+rVV10 single points in our DFT code, with a search for lower electronic states and Bader charges (96 atoms): 491 s on 8 vCPUs (AMD EPYC 9755).", "the phases, bands and saddle relaxed again in r²SCAN, in our DFT code, with steps from PET-MAD (96 atoms): 1,059 s on 8 vCPUs (AMD EPYC 9755).", "r²SCAN single points in our DFT code, with a search for lower electronic states (96 atoms): 114 s on 8 vCPUs (AMD EPYC 9755).", "the phases, bands and saddle relaxed again in PBEsol, in our DFT code, with steps from PET-MAD (96 atoms): 720 s on 8 vCPUs (AMD EPYC 9755).", "PBEsol single points in our DFT code, with a search for lower electronic states (96 atoms): 64 s on 8 vCPUs (AMD EPYC 9755).", "the phases, bands and saddle relaxed again in LDA, in our DFT code, with steps from PET-MAD (96 atoms): 672 s on 8 vCPUs (AMD EPYC 9755).", "LDA single points in our DFT code, with a search for lower electronic states (96 atoms): 97 s on 8 vCPUs (Intel Xeon 6975P-C).", "HSE06 single points in our DFT code, with a search for lower electronic states (96 atoms): 29 s on one H100.", "r²SCAN+rVV10 single points in our DFT code, with a search for lower electronic states and Berry phases (96 atoms): 420 s on 8 vCPUs (AMD EPYC 9755).", "r²SCAN single points in our DFT code, with a search for lower electronic states and Berry phases (96 atoms): 300 s on 8 vCPUs (AMD EPYC 9755).", "PBEsol single points in our DFT code, with a search for lower electronic states and Berry phases (96 atoms): 254 s on 8 vCPUs (AMD EPYC 9755).", "LDA single points in our DFT code, with a search for lower electronic states and Berry phases (96 atoms): 625 s on 8 vCPUs (Intel Xeon Platinum 8488C)."]}